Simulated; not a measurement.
{"formula": "DyZn2", "space_group": "Imma", "property": "Raman spectrum", "method": {"name": "harmonic modes at Γ, from force constants by perturbation theory in r²SCAN", "program": "Our DFT code, with our own scripts for the modes and their symmetries", "known_error": "In our tests on 8 metals, half of 23 measured Raman lines were met within 2.1%, but three were 13 to 15% off."}, "notes": ["The lines' areas aren't calculated.", "The k-points can move a metal's low modes far: in our tests a denser mesh raised one by half in one metal, and made a large imaginary one real in another.", "Our tests of these vibrations against measurement had no crystal with a partly filled 4f shell in the core.", "The remaining notes are on the crystal's structure and ground state.", "Dy is calculated as trivalent, with its 4f electrons held in the core, so their moment and levels are left out. Its PAW file is pslibrary's, regenerated with an added f projector that was set by agreement with VASP."], "caution": "Some of these results are doubtful; see the notes after them.", "structure": {"cell": {"a": 4.422, "b": 7.06, "c": 7.497}, "sites": [["Dy", "4e", 0, 0.25, 0.0284], ["Zn", "8h", 0, 0.0433, 0.6659]], "relaxed_in": "r²SCAN", "starting_structure": "a calculated one from the Materials Project"}, "values": {"lines_allowed_by_symmetry": 9, "strongest_line_cm-1": null, "strongest_line_percent_of_area": null, "strongest_line_efficiency_1e-9_per_cm_per_sr": null, "total_efficiency_1e-9_per_cm_per_sr": null, "lines": [{"frequency_cm-1": 50, "symmetry": "Ag", "kinetic_energy_and_motion": "Dy 65%, Zn 35%"}, {"frequency_cm-1": 85, "symmetry": "B2g", "kinetic_energy_and_motion": "Dy 99%"}, {"frequency_cm-1": 98, "symmetry": "B3g", "kinetic_energy_and_motion": "Dy 88%"}, {"frequency_cm-1": 113, "symmetry": "B1g", "kinetic_energy_and_motion": "Zn 100%"}, {"frequency_cm-1": 121, "symmetry": "B3g", "kinetic_energy_and_motion": "Zn 100%"}, {"frequency_cm-1": 134, "symmetry": "Ag", "kinetic_energy_and_motion": "Zn 65%, Dy 35%"}, {"frequency_cm-1": 178, "symmetry": "B3g", "kinetic_energy_and_motion": "Zn 88%"}, {"frequency_cm-1": 196, "symmetry": "Ag", "kinetic_energy_and_motion": "Zn 100%"}, {"frequency_cm-1": 203, "symmetry": "B2g", "kinetic_energy_and_motion": "Zn 99%"}], "optical_modes_by_where_symmetry_allows_them": {"Raman": "3Ag + B1g + 2B2g + 3B3g", "infrared": "2B1u + 2B2u + B3u", "neither Raman nor infrared": "Au"}}, "ground_state": {"method": "r²SCAN", "program": "our DFT code", "energy_above_hull_meV_per_atom": 0, "magnetic_order_without_4f_moments": "none"}, "notes_on_the_results": {"notes": ["In r²SCAN the crystal has no gap, so any laser would be in resonance.", "A separate calculation of its harmonic spectrum, by frozen waves, found no imaginary mode at its own wavevectors.", "The remaining notes are on the crystal's structure and ground state.", "Learned potentials relaxed some other structures of this formula and put them higher, and DFT didn't calculate them, so one may still be lower."]}, "run_times": {"this_property": ["Our DFT code, r²SCAN DFPT Γ-point phonons with their ground state (6 atoms, 768 k-points): 4.8 min on 16 vCPUs (Intel Xeon)."]}}